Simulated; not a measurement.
{"formula": "Hf4IrCu3", "space_group": "Pmmm", "property": "Mössbauer parameters", "of": {"nucleus": "193Ir"}, "method": {"name": "r²SCAN", "program": "dft", "known_error": "These runs use the DFT code's usual PAW data, as the ground state did."}, "notes": ["The hyperfine field rests on the calculated magnetic order, leaves out its orbital and dipolar parts, which can be as large, and isn't given as a value. It has hardly been tested at this nucleus, and may be several times off.", "Spin–orbit coupling is left out, which can move the gradients at and beside Hf and Ir. In our tests it moved some heavy elements' by next to nothing, and Bi's in Bi₂Se₃ by over half.", "The gradients are those of the magnetic state, whose order, uneven filling of the orbitals or slight distortion can give a site a gradient or an asymmetry that the structure's symmetry forbids."], "caution": "The crystal's structure or ground state is in some doubt; see the notes after the results.", "structure": {"cell": {"a": 3.262, "b": 4.553, "c": 9.099}, "sites": [["Hf", "1a", 0, 0, 0], ["Hf", "1c", 0, 0, 0.5], ["Hf", "2r", 0, 0.5, 0.2496], ["Ir", "1f", 0.5, 0.5, 0], ["Cu", "1h", 0.5, 0.5, 0.5], ["Cu", "2s", 0.5, 0, 0.2565]], "relaxed_in": "r²SCAN", "starting_structure": "a calculated one from the Alexandria database"}, "values": {"sites": {"Ir": {"isomer_shift_mm_per_s": 2.12, "quadrupole_splitting_mm_per_s": 1.88, "Vzz_1e21_V_per_m2": 12.1, "asymmetry": 0.15, "Vzz_axis": "along a", "contact_hyperfine_field_T": null}}}, "ground_state": {"method": "r²SCAN", "program": "dft", "energy_above_hull_meV_per_atom": 69, "magnetic_order": "antiferromagnetic", "kind_of_order_is_decided_in_this_method": false}, "notes_on_the_results": {"notes": ["The parameters are for atoms at rest. Velocities are for the γ ray of 73 keV. The splitting has the sign of eQVzz, for the ground level's tabulated quadrupole moment Q of +751 mb (Stone, IAEA, INDC(NDS)-0833, 2021).", "At Ir the calculation gives a contact hyperfine field of zero.", "By Löwdin's projections in the DFT code, Ir's d orbitals hold 7.96 electrons, and dxy + dx²−y² − (dxz + dyz)/2 − dz² is −0.03, with z along the axis of Vzz. These counts move charge from anions to cations, so they compare only between sites with like neighbours, and to about 0.03 electron. A positive imbalance makes Vzz more positive, but uneven p orbitals, which aren't counted, often outweigh it.", "The isomer shift is against Ir metal, from the density at the nucleus by a straight line that is fitted to the measured shifts of 7 sites. So few sites make the known error itself unsure, and five of them are complex ions, which we calculated in salts of our own choice.", "The remaining notes are on the crystal's structure and ground state.", "The magnetic order is undecided, since the lowest states are too close to rank with confidence. DFT often gives a metal weak moments that the real one lacks, so this one's may not be real."]}, "run_times": {"this_property": ["r²SCAN single point with electric field gradients (16 atoms, 720 k-points, spin-polarised): 8.6 min on 16 vCPUs (Intel Xeon).", "r²SCAN single point with electric field gradients on a coarser k-mesh as a check (16 atoms, 320 k-points, spin-polarised): 2.1 min on 16 vCPUs (Intel Xeon).", "r²SCAN single point (16 atoms, 308 k-points, spin-polarised): 3.5 min on 16 vCPUs (AMD EPYC).", "Together these used 3.8 vCPU-hours."]}}